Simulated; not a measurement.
{"subject": "Si with S on 0.781% of the Si sites (3.9×10²⁰ cm⁻³)", "series": ["Dopants on 0.781% of the Si sites of Si (3.9×10²⁰ cm⁻³)", "S in Si"], "host": {"name": "Si", "space_group": "Fd-3m", "conventional_vectors_ang": {"a": [5.444, 0.0, 0.0], "b": [0.0, 5.444, 0.0], "c": [0.0, 0.0, 5.444]}, "about": "Its lattice was relaxed beforehand in our DFT code, with r²SCAN.", "conduction_edge_at": "0.83 of the way from Γ to X", "valence_edge_at": "Γ"}, "cell": {"about": "One neutral dopant in a periodic cell with the undoped lattice, so the dopants form an ordered array, all of them substitutional, with no pairs, clusters or compensating defects. It doesn't show whether so much can be dissolved, or how much of it would be active in a real sample. In particular, one neutral dopant can't form a negative DX centre by taking another's electron.", "formula": "Si127S", "nearest_dopants_apart_ang": 15.4, "vectors_ang": [[0.0, 10.889, 10.889], [10.889, 0.0, 10.889], [10.889, 10.889, 0.0]]}, "structure": {"method": "r²SCAN in VASP 6.6.1 (our patched build), on a k-mesh of 3×3×3, through Γ, with our own optimiser. PBEsol first relaxed 6 starts with no symmetry in a cell of 64 atoms: the dopant on its site, with its neighbours moved out or in, with a bond broken in either of two ways, and shaken. r²SCAN then relaxed the lowest few there, each with the symmetry that it nearly had, and the best once more with no symmetry and a bond stretched. The lowest, and up to three others that might be lower at this concentration, were then relaxed in this cell. A form with less symmetry is taken only if it's lower by about 0.03 eV. In r²SCAN, a dopant whose valence differs from the replaced atom's began with a moment, and unless one is given lost it, or was lower without it. A hybrid's own relaxation, which wasn't run, might trap a carrier that this leaves free.", "known_error": "The search can miss a lower form for a dopant with two or more spare electrons. ", "site": "Si site, beside 4 Si", "point_group": "-43m", "keeps_the_site's_symmetry": true, "dopant's_move_ang": 0.0, "bonds_ang": ["Si 2.458", "Si 2.458", "Si 2.458", "Si 2.458"], "the_replaced_atom's_bonds_ang": ["Si 2.357", "Si 2.357", "Si 2.357", "Si 2.357"], "atoms_near_the_dopant_ang": ["S 0.000 0.000 0.000", "Si -1.419 1.419 1.419", "Si 1.419 -1.419 1.419", "Si -1.419 -1.419 -1.419", "Si 1.419 1.419 -1.419", "Si 2.724 2.724 0.016", "Si -2.724 -2.724 0.016", "Si 2.724 0.016 2.724", "Si -0.016 -2.724 2.724", "Si -2.724 0.016 -2.724", "Si -0.016 2.724 -2.724", "Si 0.016 2.724 2.724", "Si -2.724 -0.016 2.724", "Si -2.724 2.724 -0.016", "Si 0.016 -2.724 -2.724", "Si 2.724 -0.016 -2.724", "Si 2.724 -2.724 -0.016"]}, "lattice_strain": {"method": "r²SCAN in VASP 6.6.1 (our patched build): the doped cell's stress, less the undoped cell's and corrected for the plane waves' cutoff and the forces left on its atoms, over the host's stiffness. This is the strain that would free the cell, to first order, averaged over the dopant's orientations. It includes the free carriers' own effect. The bands below are at the undoped lattice, and the gap's further change is the undoped host's under this strain, in r²SCAN.", "known_error": "Against measured lattices, for 17 dopants in Si, Ge, diamond, GaAs, GaSb and two oxides, the median error in the strain over the dopants' density was 0.25 Å³, or 9%, with every sign right, which passed our check. In those oxides, Nb's in SrTiO₃ was 1% too large, and Sn's in In₂O₃ 37% too small. It has no layered host.", "mean_linear_strain_percent": -0.02, "linear_strain_over_the_dopants'_density_ang3": -0.51, "gap's_further_change_eV": -0.001}, "bands": {"method": "Each method is a self-consistent run in VASP 6.6.1 (our patched build) on the structure above, with a Gaussian smearing of 0.08 eV and no spin–orbit coupling. Our own script unfolds its orbitals by projecting them on the host's Bloch states. A doped cell's band edge is where most of the weight of the host's edge state has gone, so the dopant's own states may lie in the gap beyond it. Where the dopant splits degenerate states, an edge or valley is the mean of those that fold onto one k-point of the cell. Changes are from the same cell with no dopant, and an edge's own shift is against the mean potential at the cores of the host's atoms beyond the dopant's neighbours. A share on an atom is that of the weight within all the atoms' spheres. Carriers count as free where over half of their orbital (or 35%, if that gives a whole number of them) lies on the host's few states nearest the edge, or nearly all on its nearest dozen, and the edge itself holds some. Two filled orbitals that share one such state evenly count as one. The plane waves reach 330 eV, with the PAW files S_GW and Si_GW. Levels are from the doped cell's valence edge, and their ranges are over the k-points that were run. The dopant's own are the states with over a quarter of their weight on it, within the energies that were looked at. For these levels, an edge that isn't well defined is taken as the undoped cell's, aligned by the potential at the cores, or, in a cell with no free carriers or partly filled band, as its lowest empty level, if that is higher.", "known_error": "Which of a dopant's carriers are bound, and its own levels, weren't checked against measurements, and one dopant in a cell can't be a mixture of charge states. Mo on 6.25% of In₂O₃'s In sites has no free electrons here in HSE06, though measured Mo-doped films have 2 to 5×10²⁰ cm⁻³. In our tests on F in ZnO and Al in Si, a cutoff of 620 eV with finer grids moved the meta-GGAs' change of gap, Fermi level and mass by at most 1%. For Al in 54 atoms of Si, a finer k-mesh moved HSE06's by 3%, 1% and under 1%. The array's shape matters. For 147 dopants in two shapes of cell, scaled to one concentration, r²SCAN's change of gap differed by a median of 0.012 eV (28% of it), and for one in ten by over 0.04 eV, or more than its own size.", "HSE06, a screened hybrid": {"k_mesh": "2×2×2, through Γ", "spin": "It was run without spin.", "outcome": "The dopant mixes so strongly with the host's conduction band that its electrons are neither clearly free nor clearly bound, so they are given no number, Fermi level or mass.", "undoped_gap_eV": 1.143, "conduction_edge": {"note": "It isn't well defined, since the dopant spreads its weight over levels that lie well apart.", "split_between": [{"shift_eV": -0.253, "weight_percent": 40}, {"shift_eV": 0.047, "weight_percent": 38}, {"shift_eV": 0.209, "weight_percent": 21}]}, "valence_edge": {"shift_eV": -0.042, "weight_kept_percent": 97, "on_the_dopant_percent": 0.6}, "gap_between_the_cell's_filled_and_empty_bands_at_the_k_points_run_eV": 0.157, "conduction_band_at_the_level_that_one_electron_for_each_dopant_would_reach": {"slope_over_the_undoped_band's": 0.95, "at_each_pair_of_k_points": [0.96, 0.94, 0.94], "with_only_the_seven_nearest_put_down_to_the_array": 0.93, "with_the_array's_own_slowing": 0.82, "weight_kept_percent": 69, "on_the_dopant_percent": 3.3, "mostly_in_its_shell": "s", "on_the_replaced_atom_when_undoped_percent": 0.8}, "impurity_bands_in_the_gap": [{"range_at_its_few_k_points_eV": [0.63, 1.01], "on_the_dopant_percent": 13, "on_its_neighbours_percent": 33, "can_hold_electrons": 2}], "energies_looked_at_eV": [-0.9, 3.2], "notes": ["Its k-mesh is too coarse to give a wide band's mean level or filling, and may part one such band into several entries."]}, "r²SCAN, a meta-GGA": {"k_mesh": "5×5×5, through Γ", "spin": "It was run without spin.", "outcome": "The dopant mixes so strongly with the host's conduction band that its electrons are neither clearly free nor clearly bound, so they are given no number, Fermi level or mass.", "undoped_gap_eV": 0.779, "conduction_edge": {"note": "It isn't well defined, since the dopant spreads its weight over levels that lie well apart.", "split_between": [{"shift_eV": -0.175, "weight_percent": 52}, {"shift_eV": 0.054, "weight_percent": 25}, {"shift_eV": 0.22, "weight_percent": 21}]}, "valence_edge": {"shift_eV": -0.043, "weight_kept_percent": 97, "on_the_dopant_percent": 0.7}, "gap_between_the_cell's_filled_and_empty_bands_at_the_k_points_run_eV": -0.01, "impurity_bands_in_the_gap": [{"mean_eV": 0.7, "range_eV": [0.38, 0.82], "filled_percent": 94, "on_the_dopant_percent": 13, "on_its_neighbours_percent": 33, "can_hold_electrons": 2}], "energies_looked_at_eV": [-0.9, 2.8], "notes": ["The cell's own gap is negative, as its filled and empty bands overlap."]}, "TASK, a meta-GGA made for band gaps": {"k_mesh": "5×5×5, through Γ", "spin": "It was run without spin.", "outcome": "The dopant mixes so strongly with the host's conduction band that its electrons are neither clearly free nor clearly bound, so they are given no number, Fermi level or mass.", "undoped_gap_eV": 1.024, "conduction_edge": {"note": "It isn't well defined, since the dopant spreads its weight over levels that lie well apart.", "split_between": [{"shift_eV": -0.224, "weight_percent": 45}, {"shift_eV": 0.027, "weight_percent": 26}, {"shift_eV": 0.208, "weight_percent": 27}]}, "valence_edge": {"shift_eV": -0.047, "weight_kept_percent": 97, "on_the_dopant_percent": 0.7}, "gap_between_the_cell's_filled_and_empty_bands_at_the_k_points_run_eV": 0.022, "impurity_bands_in_the_gap": [{"mean_eV": 0.9, "range_eV": [0.58, 1.01], "filled_percent": 96, "on_the_dopant_percent": 14, "on_its_neighbours_percent": 34, "can_hold_electrons": 2}], "energies_looked_at_eV": [-1.0, 3.1]}, "LAK, a meta-GGA made for gaps and bonding": {"k_mesh": "5×5×5, through Γ", "spin": "It was run without spin.", "outcome": "The dopant mixes so strongly with the host's conduction band that its electrons are neither clearly free nor clearly bound, so they are given no number, Fermi level or mass.", "undoped_gap_eV": 1.136, "conduction_edge": {"note": "It isn't well defined, since the dopant spreads its weight over levels that lie well apart.", "split_between": [{"shift_eV": -0.219, "weight_percent": 41}, {"shift_eV": 0.027, "weight_percent": 32}, {"shift_eV": 0.188, "weight_percent": 26}]}, "valence_edge": {"shift_eV": -0.042, "weight_kept_percent": 97, "on_the_dopant_percent": 0.6}, "gap_between_the_cell's_filled_and_empty_bands_at_the_k_points_run_eV": 0.043, "impurity_bands_in_the_gap": [{"mean_eV": 1.0, "range_eV": [0.7, 1.1], "filled_percent": 96, "on_the_dopant_percent": 14, "on_its_neighbours_percent": 36, "can_hold_electrons": 2}], "energies_looked_at_eV": [-0.9, 3.1]}}, "run_times": ["PBEsol relaxation of a doped cell in VASP, 6 runs (64 atoms): 230 to 721 s each on 8 vCPUs (AMD EPYC, Intel Xeon).", "r²SCAN relaxation of a doped cell in VASP, 2 runs (64 atoms): 437 to 703 s each on 16 vCPUs (Intel Xeon).", "r²SCAN relaxation of a doped cell in VASP, 2 runs (64 to 128 atoms): 681 to 1,414 s each on 32 vCPUs (AMD EPYC, Intel Xeon).", "r²SCAN bands of the doped cell in VASP (128 atoms): 1,749 s on 32 vCPUs (Intel Xeon).", "r²SCAN stress of the doped cell in VASP (128 atoms): 1,907 s on 32 vCPUs (AMD EPYC).", "r²SCAN stress of the undoped cell in VASP (128 atoms): 2,045 s on 32 vCPUs (AMD EPYC).", "r²SCAN bands of the undoped cell in VASP (128 atoms): 1,480 s on 32 vCPUs (Intel Xeon).", "TASK bands of the doped cell in VASP (128 atoms): 1,303 s on 32 vCPUs (AMD EPYC).", "TASK bands of the undoped cell in VASP (128 atoms): 1,757 s on 32 vCPUs (AMD EPYC).", "LAK bands of the doped cell in VASP (128 atoms): 1,257 s on 32 vCPUs (AMD EPYC).", "LAK bands of the undoped cell in VASP (128 atoms): 1,463 s on 32 vCPUs (AMD EPYC).", "HSE06 bands of the doped cell in VASP (128 atoms): 11,525 s on 32 vCPUs (AMD EPYC).", "HSE06 bands of the undoped cell in VASP (128 atoms): 13,068 s on 32 vCPUs (AMD EPYC).", "HSE06 bands of the undoped cell with carriers in a uniform background in VASP (128 atoms): 12,553 s on 32 vCPUs (Intel Xeon)."]}